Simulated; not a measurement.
{"formula": "KTb(C2O4)(SO4)·H2O", "space_group": "P2_1/c", "property": "electric field gradients and quadrupole couplings", "method": {"name": "r²SCAN+rVV10", "program": "our DFT code", "known_error": "In our tests on 74 crystals, 83 quadrupole couplings of various elements lay typically 10% from the measured ones, and within 25% four times in five, though small ones can be far off."}, "notes": ["The gradients are for atoms at rest. Vzz is the tensor's principal value of largest size. A coupling is the size of eQVzz/h, for the isotope's tabulated quadrupole moment Q (Stone, IAEA, INDC(NDS)-0833, 2021). A site's number counts its element's sites in the structure's order.", "Our tests had no ²H. Where water or a CH₃, NH₃ or NH₄ group turns, a measured coupling is an average, and can be far smaller.", "Any hyperfine field from the 4f moments of Tb is left out.", "The remaining notes are on the crystal's structure and ground state.", "Tb is calculated as trivalent, with its 4f electrons held in the core, so their moment and levels are left out. Its PAW file is pslibrary's, regenerated with an added f projector that was set by agreement with VASP.", "Tb's filled 4f level can really lie above the anions' bands, and narrow the gap greatly.", "The gap in r²SCAN+rVV10 is usually too narrow, unless a real 4f level lies inside it."], "caution": "Some of these results are doubtful; see the notes after them.", "values": {"sites": {"K": {"Vzz_1e21_V_per_m2": -1.72, "asymmetry": 0.3, "Vzz_axis": "at 17° to its shortest bond (to O)", "isotope": "39K", "quadrupole_coupling_size_MHz": 2.51, "highest_NQR_line_MHz": 1.27}, "Tb": {"Vzz_1e21_V_per_m2": null}, "H1": {"Vzz_1e21_V_per_m2": 3.69, "asymmetry": 0.11, "isotope": "2H", "quadrupole_coupling_size_MHz": 0.255, "highest_NQR_line_MHz": 0.198}, "H2": {"Vzz_1e21_V_per_m2": 3.29, "asymmetry": 0.12, "isotope": "2H", "quadrupole_coupling_size_MHz": 0.227, "highest_NQR_line_MHz": 0.177}, "C1": {"Vzz_1e21_V_per_m2": 4.04, "asymmetry": 0.3}, "C2": {"Vzz_1e21_V_per_m2": 4.07, "asymmetry": 0.33}, "S": {"Vzz_1e21_V_per_m2": -1.46, "asymmetry": 0.71, "isotope": "33S", "quadrupole_coupling_size_MHz": 2.44, "highest_NQR_line_MHz": 1.32}, "O1": {"Vzz_1e21_V_per_m2": 13.7, "asymmetry": 0.06, "isotope": "17O", "quadrupole_coupling_size_MHz": 8.51, "highest_NQR_line_MHz": 2.55}, "O2": {"Vzz_1e21_V_per_m2": -12.9, "asymmetry": 0.75, "isotope": "17O", "quadrupole_coupling_size_MHz": 7.99, "highest_NQR_line_MHz": 2.2}, "O3": {"Vzz_1e21_V_per_m2": -12.2, "asymmetry": 0.57, "isotope": "17O", "quadrupole_coupling_size_MHz": 7.56, "highest_NQR_line_MHz": 2.15}, "O4": {"Vzz_1e21_V_per_m2": 13.9, "asymmetry": 0.13, "isotope": "17O", "quadrupole_coupling_size_MHz": 8.63, "highest_NQR_line_MHz": 2.58}, "O5": {"Vzz_1e21_V_per_m2": -11.8, "asymmetry": 0.5, "isotope": "17O", "quadrupole_coupling_size_MHz": 7.31, "highest_NQR_line_MHz": 2.1}, "O6": {"Vzz_1e21_V_per_m2": 13.0, "asymmetry": 0.03, "isotope": "17O", "quadrupole_coupling_size_MHz": 8.03, "highest_NQR_line_MHz": 2.41}, "O7": {"Vzz_1e21_V_per_m2": -11.8, "asymmetry": 0.54, "isotope": "17O", "quadrupole_coupling_size_MHz": 7.3, "highest_NQR_line_MHz": 2.08}, "O8": {"Vzz_1e21_V_per_m2": -11.6, "asymmetry": 0.64, "isotope": "17O", "quadrupole_coupling_size_MHz": 7.2, "highest_NQR_line_MHz": 2.02}, "O9": {"Vzz_1e21_V_per_m2": 14.0, "asymmetry": 0.03, "isotope": "17O", "quadrupole_coupling_size_MHz": 8.68, "highest_NQR_line_MHz": 2.6}}}, "structure": {"cell": {"a": 6.518, "b": 8.475, "c": 14.455, "beta": 112.95}, "sites": [["K", "4e", 0.037, 0.1504, 0.3021], ["Tb", "4e", 0.3302, 0.2441, 0.5854], ["H", "4e", 0.0334, 0.0375, 0.9199], ["H", "4e", 0.2678, 0.0341, 0.9158], ["C", "4e", 0.3659, 0.5338, 0.7327], ["C", "4e", 0.4118, 0.0383, 0.7794], ["S", "4e", 0.2631, 0.6657, 0.0274], ["O", "4e", 0.0541, 0.7432, 0.961], ["O", "4e", 0.175, 0.0938, 0.9434], ["O", "4e", 0.2172, 0.0511, 0.1705], ["O", "4e", 0.2461, 0.006, 0.5027], ["O", "4e", 0.2637, 0.1284, 0.7236], ["O", "4e", 0.3001, 0.6879, 0.1333], ["O", "4e", 0.3479, 0.6088, 0.8037], ["O", "4e", 0.3943, 0.5533, 0.3449], ["O", "4e", 0.4502, 0.7366, 0.0082]], "relaxed_in": "r²SCAN+rVV10", "starting_structure": "a calculated one from the Materials Project"}, "ground_state": {"method": "r²SCAN+rVV10", "program": "our DFT code", "energy_above_hull_meV_per_atom": 15, "magnetic_order_without_4f_moments": "none"}, "notes_on_the_results": {"notes": ["In 10²¹ V/m², Vzz comes out as −6.26 (asymmetry 0.83) at Tb. That isn't given as a value, since the 4f electrons are frozen as a round shell, which leaves out their own gradient.", "Where the asymmetry is near 1, Vzz's sign and axis say little."]}, "run_times": {"this_property": ["Our DFT code, r²SCAN+rVV10 single point with electric field gradients (64 atoms, 48 k-points): 55 s on 16 vCPUs (Intel Xeon)."]}}